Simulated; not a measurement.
{"title": "Co-reactant's ligand exchange, on hydroxylated β-Ga₂O₃(010), with 5.8 terminal OH and 5.8 bridging OH per nm²: first In(acac)₃ binds at O–H and loses acac as Hacac; and in this step H₂O replaces the grafted group's acac with OH, releasing Hacac", "sort": "co-reactant's ligand exchange", "process": "Steps of this sort occur in a co-reactant's half-cycle of atomic layer deposition. These molecules and this surface are one of many combinations that were calculated for comparison, and need not be a working process.", "equation": "O–In(acac)₂* + H₂O → O–In(OH)(acac)* + Hacac", "notation": "A star marks what is bound to the surface. The atoms before a grafted atom count the surface's hydrogens that its ligands have taken, and it may be bonded to more. acac is acetylacetonato.", "surface": "hydroxylated β-Ga₂O₃(010), with 5.8 terminal OH and 5.8 bridging OH per nm², carrying the product of O–H* + In(acac)₃ → O–In(acac)₂* + Hacac. As first prepared, its In atom was bonded to one O and two OH of the face's own", "molecules": ["In(acac)₃, tris(acetylacetonato)indium", "H₂O, water", "Hacac, acetylacetone (enol)"], "series": [{"series": "on several surfaces: first In(acac)₃ binds at X–H and loses acac as Hacac; and in this step H₂O replaces the grafted group's acac with OH, releasing Hacac", "what_changes": "the surface", "here": "hydroxylated β-Ga₂O₃(010), with 5.8 terminal OH and 5.8 bridging OH per nm²"}, {"series": "on hydroxylated β-Ga₂O₃(010), with 5.8 terminal OH and 5.8 bridging OH per nm²: first InL₃ binds at O–H and loses L as HL; and in this step H₂O replaces the grafted group's L with OH, releasing HL", "what_changes": "the ligand L", "here": "acac"}], "method": {"slab": "The slab was cut from the bulk crystal, with 6 planes, of which the lowest 2 are held. Water was split on it, at places that were sought with the learned potential PET-MAD and ranked in r²SCAN+rVV10. Its back has the same ending, which is held too. The cell has r²SCAN+rVV10's own lattice constants. For this record DFT relaxed all but the 64 held atoms of the slab's 196 (Ga₄₈InC₁₀H₄₅O₉₂), in a periodic cell of 11.59 by 12.21 Å at 104° (1.37 nm²) that is 30 Å high.", "dft": "Plane-wave PAW DFT in our DFT code, with a cutoff of 540 eV (around which the plane waves fade out), the Γ point alone, Gaussian smearing of 0.01 eV and a dipole correction. Each gas is one molecule in a box, at the same cutoff. Structures were converged on r²SCAN+rVV10's own forces, to 0.03 eV/Å unless a doubt says otherwise, by our optimiser, in which a learned potential only chooses the next point. Each energy is then a single point with a search for lower electronic states, magnetic ones included. The values in HSE06-D3(BJ), rev-vdW-DF2, RPBE and ωB97M-V are such single points on r²SCAN+rVV10's structures, and not those methods' own minima or saddles. RPBE has no dispersion term, so can put a state that dispersion binds, as it does a large adsorbed molecule, far too high.", "search": "Paths were searched with the potential PET-MAD (PET-MAD-S 1.6, learned from r²SCAN without spin), with D3(BJ) added. From 14 choices of reacting atoms it relaxed 205 poses with the bonds half made, tried to climb from 38 of them to saddles, and drove the bonds from 20 other starts, and found 10 paths, repeats included. The choices were of these sorts: at the grafted In, with the molecule's hydrogen going straight to the acac; at the grafted In, with the molecule's proton passed on by an OH bonded to two Ga; at the grafted In, with the molecule's proton passed on by an OH bonded to one Ga and one In; at the grafted In, with the molecule's proton passed on by an OH bonded to one Ga. A second learned potential made 170 further searches for saddles and relaxed 200 poses of the adsorbed gas. 5 of the lowest paths were then tried in DFT. The record gives one that runs downhill from the gas if there is one, and otherwise the lowest, preferring those without side reactions. Each saddle has a negative curvature in DFT, and was followed down on both sides. A lower path, or another reaction altogether, may exist. Any barrier between the gas and the path's start wasn't searched for in DFT.", "zero_point_terms": "They are harmonic, from the vibrations of 13 atoms at and around the reacting bonds, with all the others held. Each is for r²SCAN+rVV10's own states, and needn't suit a method whose value is between others. None is given for a value whose free molecule isn't wholly among those atoms.", "warnings": "The optimiser's points go through the program's interface for dynamics, which can warn of a trajectory's energy whenever the search jumps to an unrelated structure. A real change of electronic state at a given structure shows against its single point, and is then listed as a doubt."}, "known_errors": ["This sort of step missed our check against measurements. Against 4 measured apparent activation energies, of silanes with silica's OH and of water with Al–CH₃, with zero-point terms added, r²SCAN+rVV10 was off by 0.27 eV on average (31% of their mean size), and too low in 2. On the same structures the error was 0.26 eV (30%) in HSE06-D3(BJ), 0.28 eV (33%) in rev-vdW-DF2, 0.48 eV (56%) in RPBE. Of 5 differences over 0.3 eV between those cases, r²SCAN+rVV10 had the right sign in 3, and was off by 0.45 eV (55%) on average. One reference was measured in supercritical CO₂, and one is our slope through two measured rates. No barrier of a metal precursor, or on a nitride, was checked. As a rough test of energies, one molecule's ligand exchanges in r²SCAN+rVV10 released this share of a whole cycle's measured heat, which includes the film's condensation: 72% for Al₂O₃.", "In 97 random steps of this kind, searched with one potential, a second search with twice the tries found a path more than 0.1 eV lower, or one with no barrier, in 16, where barriers averaged 0.9 eV. Three slower ones hadn't ended, and neither search can find a mechanism that wasn't among its routes.", "On our structures, mostly of non-metals, VASP's single points repeated 133 of r²SCAN+rVV10's barriers to 0.008 eV on average (1% of their mean size), and 159 reaction energies to 0.012 eV (1%). A finer k-mesh moved such values by under 0.01 eV on average (under 1%), and by 0.17 eV at most.", "Energies are electronic ones, extrapolated to no smearing, with no zero-point, thermal or entropy terms and no spin–orbit coupling. They hold for this slab and coverage, and the slab's size wasn't varied for this case."], "doubts": ["Some of these results are doubtful; see the notes after them."], "reacting_bonds": {"site_and_mechanism": "at the grafted In, with the molecule's proton passed on by an OH bonded to two Ga", "bonds_to_form": ["In168–O197", "H198–O137", "H148–O185"], "bonds_to_break": ["O197–H198", "O137–H148"], "bonds_free_to_break_or_stay": ["In168–O185", "In168–O189"]}, "outcome": "Three saddles were found on the path.", "values": [{"quantity": "barrier"}, {"quantity": "saddle's energy from the gas"}, {"quantity": "reverse barrier, out of an earlier well"}, {"quantity": "adsorption energy", "definition": "The energy of the adsorbed complex less that of the reactants apart. It's negative where the gas binds. The value includes a change of the surface's own, in which Ga128–O185 parted. Only places near the reacting sites were searched.", "eV": {"r²SCAN+rVV10": -1.04, "HSE06-D3(BJ)": -0.87, "rev-vdW-DF2": -0.96, "RPBE": -0.54, "ωB97M-V": -0.93}, "agreement": "The slab's 4 methods with dispersion agree on the sign, and span 0.17 eV, or 16% of r²SCAN+rVV10's value. RPBE, without dispersion, has the same sign as r²SCAN+rVV10.", "zero_point_term_to_add_eV": {"r²SCAN+rVV10": 0.14}}, {"quantity": "reaction energy", "definition": "The energy of the products apart less that of the reactants apart. It's negative where the step releases energy. The surface after was relaxed from this path's end, and may not be in its lowest form.", "eV": {"r²SCAN+rVV10": 0.63, "HSE06-D3(BJ)": 0.65, "rev-vdW-DF2": 0.42, "RPBE": -0.63, "ωB97M-V": 0.73}, "agreement": "The slab's 4 methods with dispersion agree on the sign, and span 0.31 eV, or 49% of r²SCAN+rVV10's value. RPBE, without dispersion, has the opposite sign to r²SCAN+rVV10."}, {"quantity": "reaction energy to the lowest product found", "definition": "The same equation's energy, to the lowest product of a separate search over sites and conformers, which a learned potential proposed and DFT relaxed. No path to that product was calculated. This case's series take this value. Its route or site, before it relaxed: with the In set on two O of the face's, in a search over the places beside its anchor. In it O152 is bonded to H166, Ga125 and In168; O154 is bonded to H198, Ga127 and In168; In168 is bonded to O135, O189, O197, O185, O152 and O154; O197 is bonded to H199, Ga126 and In168; H198 is bonded to O154.", "eV": {"r²SCAN+rVV10": 0.14, "HSE06-D3(BJ)": 0.14, "rev-vdW-DF2": -0.08, "RPBE": -1.26, "ωB97M-V": 0.29}, "agreement": "The slab's 4 methods with dispersion disagree on the sign, and span 0.37 eV, or 264% of r²SCAN+rVV10's value. RPBE, without dispersion, has the opposite sign to r²SCAN+rVV10."}, {"quantity": "reaction energy before anything leaves", "definition": "The energy of the path's end less that of the reactants apart.", "eV": {"r²SCAN+rVV10": 0.36, "HSE06-D3(BJ)": 0.54, "rev-vdW-DF2": 0.39, "RPBE": 0.72, "ωB97M-V": 0.42}, "agreement": "The slab's 4 methods with dispersion agree on the sign, and span 0.18 eV, or 50% of r²SCAN+rVV10's value. RPBE, without dispersion, has the same sign as r²SCAN+rVV10.", "zero_point_term_to_add_eV": {"r²SCAN+rVV10": 0.12}}, {"quantity": "desorption energy of what leaves", "definition": "The energy of the products apart less that of the path's end. It includes the surface's relaxation afterwards, and no barrier to it was searched for.", "eV": {"r²SCAN+rVV10": 0.27, "HSE06-D3(BJ)": 0.1, "rev-vdW-DF2": 0.03, "RPBE": -1.35, "ωB97M-V": 0.31}, "agreement": "The slab's 4 methods with dispersion agree on the sign, and span 0.28 eV, or 104% of r²SCAN+rVV10's value. RPBE, without dispersion, has the opposite sign to r²SCAN+rVV10."}], "notes": ["The search met a form of the surface 0.06 eV below the one that it began from, and energies count from the lower. A state that doesn't share that form may be too high by about as much.", "Where two minima follow each other on the path, the saddle between them wasn't located. They can differ in conformation or in bonding."], "states": {"about": "All of these are r²SCAN+rVV10's, unless a key names another method. An atom's number is its place in the cell, and a bonded neighbour is any atom within about 1.3 times the sum of the covalent radii, which at a saddle can be a mere contact. Energies count from the surface before the step, with any arriving gas far away. An imaginary wavenumber is from DFT's curvature along a direction that the optimiser's model gave, so its size is a lower limit. Stiff vibrations are the harmonic ones above 1300 cm⁻¹, of the atoms around the reacting bonds alone. A slab's gap and edges are those of the whole thin slab at its k-points, surface states and underside included, so they aren't the material's own. Where a molecule has no bound empty level, its LUMO is a state of its box. The dipole is the whole cell's, and is positive where its positive end is on top.", "in_order": [{"state": "the surface before the step", "is": "a minimum", "lengths_Å": {"H148–O185": 1.92, "O137–H148": 0.98, "In168–O185": 4.35, "In168–O189": 2.14}, "stiff_vibrations_per_cm": [1403, 1544, 3009, 3458], "bonded_neighbours_Å": {"O137": "H148 0.98, Ga116 1.88, Ga125 1.97", "H148": "O137 0.98", "In168": "O135 2.10, O189 2.14, O152 2.14, O175 2.17, O171 2.21, O154 2.22", "O185": "C184 1.29, Ga128 2.14", "O189": "C187 1.27, In168 2.14"}, "bader_charges_e": {"O137": -1.3, "H148": 0.65, "In168": 2.07, "O185": -1.25, "O189": -1.25}, "gap_eV": {"r²SCAN+rVV10": 2.96, "HSE06-D3(BJ)": 3.8}, "band_edges_from_the_vacuum_eV": {"r²SCAN+rVV10": {"highest_filled": -5.7, "lowest_empty": -2.73}, "HSE06-D3(BJ)": {"highest_filled": -6.15, "lowest_empty": -2.35}}, "dipole_e_Å": 0.5}, {"state": "the arriving gas", "is": "a molecule of H₂O", "lengths_Å": {"O197–H198": 0.96}, "stiff_vibrations_per_cm": [1642, 3811, 3913], "bonded_neighbours_Å": {"O197": "H198 0.96, H199 0.96", "H198": "O197 0.96"}, "bader_charges_e": {"O197": -1.13, "H198": 0.57}, "homo_lumo_gap_eV": {"r²SCAN+rVV10": 7.22, "HSE06-D3(BJ)": 7.97}}, {"state": "the adsorbed complex", "is": "a minimum off the path, the lowest that was found with the gas whole, which may lie at another site", "energy_eV": -1.04, "lengths_Å": {"O197–H198": 0.98, "O197–Ga128": 2.07, "H199–O185": 1.62}, "stiff_vibrations_per_cm": [1418, 1564, 1679, 2959, 2983, 3409, 3484], "bonded_neighbours_Å": {"Ga128": "O155 1.88, O130 1.92, O108 1.97, O136 2.03, O197 2.07, O111 2.12", "O185": "C184 1.27, In168 2.42", "O197": "H198 0.98, H199 1.00, Ga128 2.07", "H198": "O197 0.98", "H199": "O197 1.00"}, "bader_charges_e": {"Ga128": 2.04, "O185": -1.24, "O197": -1.27, "H198": 0.63, "H199": 0.65, "sum over the atoms from the gas": 0.01}, "gap_eV": {"r²SCAN+rVV10": 2.8, "HSE06-D3(BJ)": 3.66}, "dipole_e_Å": 0.39, "other_bonds_since_the_reactants": "Ga128–O197 formed, and Ga128–O185 parted"}, {"state": "the path's start", "is": "a minimum", "energy_eV": -0.34, "lengths_Å": {"In168–O197": 3.34, "H198–O137": 3.13, "H148–O185": 2.86, "O197–H198": 0.99, "O137–H148": 0.97, "In168–O185": 2.23, "In168–O189": 2.25}, "other_bonds_since_the_reactants": "Ga127–O197 formed, and Ga128–O185 parted"}, {"state": "saddle 1", "is": "a saddle", "energy_eV": 0.11, "lengths_Å": {"In168–O197": 3.51, "H198–O137": 2.81, "H148–O185": 1.72, "O197–H198": 0.98, "O137–H148": 0.99, "In168–O185": 3.07, "In168–O189": 2.12}, "angles_deg": {"H198–O197–In168": 62, "O185–In168–O197": 44, "O189–In168–O197": 89, "O197–H198–O137": 86, "H148–O137–H198": 30, "O137–H148–O185": 163, "In168–O185–H148": 87}, "imaginary_wavenumber_per_cm": 49, "stiff_vibrations_per_cm": [1420, 1578, 1590, 2975, 3182, 3298, 3420], "bonded_neighbours_Å": {"O137": "H148 0.99, Ga116 1.87, Ga125 1.89", "H148": "O137 0.99", "In168": "O135 2.08, O189 2.12, O175 2.18, O154 2.20, O171 2.25, O152 2.26", "O185": "C184 1.26", "O189": "C187 1.28, In168 2.12", "O197": "H198 0.98, H199 0.99, Ga127 2.09", "H198": "O197 0.98"}, "bader_charges_e": {"O137": -1.3, "H148": 0.65, "In168": 2.06, "O185": -1.27, "O189": -1.25, "O197": -1.32, "H198": 0.66}, "gap_eV": {"r²SCAN+rVV10": 2.99, "HSE06-D3(BJ)": 3.85}, "dipole_e_Å": 0.58, "other_bonds_since_the_reactants": "Ga127–O197 formed, and Ga128–O185 parted"}, {"state": "intermediate 1", "is": "a minimum", "energy_eV": 0.08, "lengths_Å": {"In168–O197": 3.4, "H198–O137": 2.74, "H148–O185": 1.67, "O197–H198": 0.99, "O137–H148": 0.99, "In168–O185": 3.69, "In168–O189": 2.11}, "other_bonds_since_the_reactants": "Ga127–O197 formed, and Ga128–O185 parted"}, {"state": "intermediate 2", "is": "a minimum", "energy_eV": -0.39, "lengths_Å": {"In168–O197": 3.22, "H198–O137": 2.63, "H148–O185": 1.97, "O197–H198": 0.99, "O137–H148": 0.98, "In168–O185": 4.84, "In168–O189": 2.2}, "stiff_vibrations_per_cm": [1401, 1545, 1645, 3002, 3086, 3280, 3551], "bonded_neighbours_Å": {"O137": "H148 0.98, Ga116 1.89, Ga125 1.91", "H148": "O137 0.98", "In168": "O135 2.08, O171 2.17, O175 2.17, O189 2.20, O152 2.21, O154 2.21", "O185": "C184 1.27, Ga128 2.16", "O189": "C187 1.28, In168 2.20", "O197": "H199 0.99, H198 0.99, Ga127 2.05", "H198": "O197 0.99"}, "bader_charges_e": {"O137": -1.28, "H148": 0.64, "In168": 2.05, "O185": -1.25, "O189": -1.26, "O197": -1.31, "H198": 0.66}, "gap_eV": {"r²SCAN+rVV10": 3.1, "HSE06-D3(BJ)": 3.96}, "dipole_e_Å": 0.79, "other_bonds_since_the_reactants": "Ga127–O197 formed"}, {"state": "saddle 2", "is": "a saddle", "energy_eV": 0.62, "lengths_Å": {"In168–O197": 3.21, "H198–O137": 1.61, "H148–O185": 1.12, "O197–H198": 1.0, "O137–H148": 1.35, "In168–O185": 3.89, "In168–O189": 2.15}, "angles_deg": {"H198–O197–In168": 76, "O185–In168–O197": 47, "O189–In168–O197": 75, "O197–H198–O137": 166, "H148–O137–H198": 73, "O137–H148–O185": 153, "In168–O185–H148": 86}, "imaginary_wavenumber_per_cm": 341, "stiff_vibrations_per_cm": [1353, 1496, 1542, 1616, 1697, 2913, 2999, 3245], "bonded_neighbours_Å": {"O137": "Ga116 1.87, Ga125 1.90", "H148": "O185 1.12", "In168": "O135 2.07, O171 2.13, O189 2.15, O154 2.17, O175 2.23, O152 2.35", "O185": "H148 1.12, C184 1.29", "O189": "C187 1.27, In168 2.15", "O197": "H199 0.99, H198 1.00, Ga127 2.09", "H198": "O197 1.00"}, "bader_charges_e": {"O137": -1.3, "H148": 0.65, "In168": 2.06, "O185": -1.24, "O189": -1.26, "O197": -1.27, "H198": 0.63}, "gap_eV": {"r²SCAN+rVV10": 3.44, "HSE06-D3(BJ)": 4.34}, "dipole_e_Å": 0.78, "other_bonds_since_the_reactants": "Ga127–O197 formed, and Ga128–O185 parted"}, {"state": "intermediate 3", "is": "a minimum", "energy_eV": 0.6, "lengths_Å": {"In168–O197": 3.17, "H198–O137": 1.51, "H148–O185": 1.01, "O197–H198": 1.03, "O137–H148": 1.69, "In168–O185": 3.88, "In168–O189": 2.18}, "other_bonds_since_the_reactants": "Ga127–O197 formed, and Ga128–O185 parted"}, {"state": "saddle 3", "is": "a saddle", "energy_eV": 0.64, "lengths_Å": {"In168–O197": 2.91, "H198–O137": 1.24, "H148–O185": 0.98, "O197–H198": 1.17, "O137–H148": 2.08, "In168–O185": 3.96, "In168–O189": 2.2}, "angles_deg": {"H198–O197–In168": 85, "O185–In168–O197": 48, "O189–In168–O197": 77, "O197–H198–O137": 169, "H148–O137–H198": 78, "O137–H148–O185": 119, "In168–O185–H148": 108}, "imaginary_wavenumber_per_cm": 312, "stiff_vibrations_per_cm": [1340, 1404, 1466, 1559, 1646, 2903, 3442, 3566], "bonded_neighbours_Å": {"O137": "H198 1.24, Ga116 1.85, Ga125 1.88", "H148": "O185 0.98", "In168": "O135 2.09, O171 2.15, O154 2.17, O189 2.20, O175 2.24, O152 2.26", "O185": "H148 0.98, C184 1.32", "O189": "C187 1.26, In168 2.20", "O197": "H199 0.97, H198 1.17, Ga127 2.04", "H198": "O197 1.17, O137 1.24"}, "bader_charges_e": {"O137": -1.3, "H148": 0.64, "In168": 2.07, "O185": -1.19, "O189": -1.25, "O197": -1.28, "H198": 0.63}, "gap_eV": {"r²SCAN+rVV10": 3.2, "HSE06-D3(BJ)": 4.05}, "dipole_e_Å": 0.89, "other_bonds_since_the_reactants": "Ga127–O197 formed, and Ga128–O185 parted"}, {"state": "the path's end", "is": "a minimum", "energy_eV": 0.36, "lengths_Å": {"In168–O197": 2.24, "H198–O137": 1.0, "H148–O185": 0.98, "O197–H198": 1.62, "O137–H148": 2.27, "In168–O185": 3.85, "In168–O189": 2.37}, "stiff_vibrations_per_cm": [1334, 1478, 1583, 2900, 3109, 3483, 3805], "bonded_neighbours_Å": {"O137": "H198 1.00, Ga116 1.87, Ga125 1.93", "H148": "O185 0.98", "In168": "O135 2.11, O171 2.17, O175 2.19, O197 2.24, O152 2.25, O154 2.30, O189 2.37", "O185": "H148 0.98, C184 1.32", "O189": "C187 1.25, In168 2.37", "O197": "H199 0.96, Ga127 2.08, In168 2.24", "H198": "O137 1.00"}, "bader_charges_e": {"O137": -1.3, "H148": 0.63, "In168": 2.07, "O185": -1.18, "O189": -1.24, "O197": -1.26, "H198": 0.64}, "gap_eV": {"r²SCAN+rVV10": 3.27, "HSE06-D3(BJ)": 4.12}, "dipole_e_Å": 0.82, "other_bonds_since_the_reactants": "Ga127–O197 formed, and Ga128–O185 parted"}, {"state": "the surface after the step", "is": "a minimum", "lengths_Å": {"In168–O197": 2.25, "H198–O137": 1.0, "O197–H198": 1.58}, "stiff_vibrations_per_cm": [3015, 3831], "bonded_neighbours_Å": {"O137": "H198 1.00, Ga116 1.86, Ga125 1.90", "In168": "O135 2.05, O175 2.11, O171 2.16, O154 2.19, O152 2.23, O197 2.25", "O197": "H199 0.96, Ga127 2.08, In168 2.25", "H198": "O137 1.00"}, "bader_charges_e": {"O137": -1.3, "In168": 2.04, "O197": -1.26, "H198": 0.65}, "gap_eV": {"r²SCAN+rVV10": 3.44, "HSE06-D3(BJ)": 4.49}, "band_edges_from_the_vacuum_eV": {"r²SCAN+rVV10": {"highest_filled": -5.99, "lowest_empty": -2.55}, "HSE06-D3(BJ)": {"highest_filled": -6.66, "lowest_empty": -2.17}}, "dipole_e_Å": 0.66, "other_bonds_since_the_reactants": "Ga127–O197 formed"}, {"state": "the leaving gas", "is": "a molecule of C₅H₈O₂", "lengths_Å": {"H148–O185": 1.03}, "stiff_vibrations_per_cm": [1336, 1558, 1635, 2607, 2970], "bonded_neighbours_Å": {"H148": "O185 1.03", "O185": "H148 1.03, C184 1.31", "O189": "C187 1.25"}, "bader_charges_e": {"H148": 0.64, "O185": -1.2, "O189": -1.2}, "homo_lumo_gap_eV": {"r²SCAN+rVV10": 4.08, "HSE06-D3(BJ)": 4.96}}]}, "structures": {"about": "Positions in Å of the reacting groups and the atoms that hold them, with the vacuum along +z. The slab is periodic in its plane, so two bonded atoms may be printed a cell apart. The minima and saddles are r²SCAN+rVV10's.", "the path's start": "Ga116 2.83 6.98 14.10; Ga125 3.21 3.99 15.52; Ga127 5.65 7.83 15.57; O135 5.67 5.91 15.69; O137 2.75 5.84 15.59; H148 3.22 6.33 16.28; O152 4.22 4.15 17.13; O154 6.55 7.63 17.23; In168 5.97 5.59 17.79; O171 7.38 3.94 17.53; O175 7.62 6.32 19.14; C183 2.15 7.07 19.58; C184 3.39 6.23 19.57; O185 4.37 6.70 18.88; C186 3.43 5.03 20.27; C187 4.52 4.14 20.26; C188 4.45 2.89 21.09; O189 5.58 4.29 19.58; H190 1.65 6.98 18.61; H191 1.44 6.75 20.35; H192 2.40 8.12 19.72; H193 2.56 4.76 20.85; H194 3.62 2.90 21.80; H195 5.39 2.75 21.62; H196 4.33 2.03 20.42; O197 3.85 7.95 16.74; H198 3.99 7.78 17.71; H199 3.25 8.71 16.53", "saddle 1": "Ga116 2.86 6.97 14.17; Ga125 3.23 3.96 15.52; Ga127 5.63 7.84 15.64; O135 5.72 5.90 15.65; O137 2.78 5.79 15.62; H148 2.77 6.12 16.55; O152 4.22 4.07 17.13; O154 6.42 7.55 17.37; In168 5.96 5.42 17.66; O171 6.60 3.31 18.08; O175 8.02 5.64 18.33; C183 1.17 5.03 18.82; C184 2.57 5.49 19.08; O185 3.07 6.29 18.24; C186 3.25 5.00 20.21; C187 4.60 5.19 20.49; C188 5.15 4.75 21.82; O189 5.47 5.72 19.71; H190 1.20 4.31 17.99; H191 0.72 4.52 19.67; H192 0.54 5.86 18.50; H193 2.67 4.44 20.94; H194 4.39 4.28 22.45; H195 5.54 5.63 22.34; H196 5.99 4.08 21.67; O197 3.94 8.18 16.82; H198 3.65 7.61 17.57; H199 3.22 8.77 16.50", "saddle 2": "Ga116 2.81 6.92 14.18; Ga125 3.31 4.05 15.58; Ga127 5.66 7.85 15.54; O135 5.75 5.93 15.60; O137 2.76 5.86 15.72; H148 2.25 5.94 16.97; O152 4.44 4.06 17.13; O154 6.68 7.65 17.16; In168 6.16 5.59 17.60; O171 7.23 3.76 17.82; O175 7.71 6.27 19.05; C183 1.11 7.85 18.53; C184 2.18 6.87 18.85; O185 2.31 5.83 18.08; C186 3.04 7.10 19.92; C187 4.33 6.57 20.04; C188 5.26 7.11 21.09; O189 4.80 5.67 19.26; H190 0.15 7.36 18.36; H191 1.00 8.62 19.29; H192 1.37 8.37 17.60; H193 2.78 7.91 20.59; H194 4.77 7.83 21.74; H195 6.12 7.57 20.60; H196 5.64 6.27 21.68; O197 4.02 7.85 16.83; H198 3.60 7.00 16.51; H199 3.40 8.57 16.54", "saddle 3": "Ga116 2.81 6.95 14.12; Ga125 3.25 4.09 15.55; Ga127 5.60 7.82 15.57; O135 5.74 5.89 15.60; O137 2.79 5.91 15.65; H148 1.61 6.07 17.36; O152 4.32 4.13 17.16; O154 6.68 7.60 17.17; In168 5.94 5.62 17.66; O171 7.10 3.82 17.87; O175 7.33 6.30 19.28; C183 1.00 8.12 18.60; C184 2.01 7.09 18.95; O185 2.04 5.98 18.24; C186 2.90 7.27 19.99; C187 4.14 6.60 20.14; C188 5.05 7.04 21.25; O189 4.53 5.70 19.35; H190 0.01 7.69 18.44; H191 0.96 8.91 19.34; H192 1.29 8.59 17.65; H193 2.72 8.12 20.63; H194 4.54 7.66 21.98; H195 5.87 7.61 20.81; H196 5.48 6.17 21.72; O197 4.01 7.63 16.82; H198 3.43 6.72 16.34; H199 3.43 8.40 16.69", "the path's end": "Ga116 2.84 7.03 14.11; Ga125 3.20 4.03 15.50; Ga127 5.71 7.79 15.61; O135 5.73 5.87 15.60; O137 2.77 5.91 15.60; H148 1.35 6.06 17.36; O152 4.18 4.14 17.12; O154 6.95 7.54 17.09; In168 5.66 5.74 17.70; O171 6.91 3.98 17.89; O175 6.73 6.43 19.49; C183 1.08 8.16 18.54; C184 1.92 7.00 18.94; O185 1.84 5.91 18.19; C186 2.74 7.03 20.04; C187 3.78 6.10 20.35; C188 4.40 6.19 21.72; O189 4.25 5.27 19.54; H190 0.04 7.88 18.40; H191 1.16 8.98 19.26; H192 1.45 8.53 17.58; H193 2.60 7.87 20.71; H194 3.72 6.58 22.47; H195 5.26 6.87 21.64; H196 4.78 5.22 22.01; O197 4.29 7.40 17.09; H198 3.30 6.39 16.29; H199 4.05 8.11 17.69"}, "notes_on_the_results": {"doubts": ["The path's start lies 0.70 eV above the adsorbed complex. No path up to it was converged, so a higher saddle may lie there. Or a much easier way may start from that complex.", "In the adsorbed complex, from which the barrier counts, the gas is bonded to Ga128 and not to the reacting site. By the saddle that hold has given way to Ga127–O197, and the value includes that change."]}, "run_times": ["search for the lowest product with the learned potential PET-MAD and D3(BJ), 2 runs (199 to 211 atoms): 970 to 1,783 s each on 16 vCPUs (AMD EPYC).", "first guesses at the step's saddles with the learned potential PET-MAD and D3(BJ), 2 runs (199 to 211 atoms): 618 to 1,086 s each on 16 vCPUs (AMD EPYC, Intel Xeon).", "relaxations with a learned potential, and not DFT, 3 runs (184 to 199 atoms): 52 to 94 s each on one shared H100.", "checks of the proposed structures with the learned potential PET-MAD and D3(BJ), 3 runs (199 to 211 atoms): 123 to 746 s each on 8 vCPUs (AMD EPYC, Intel Xeon).", "r²SCAN+rVV10 relaxation in our DFT code, with the learned potential PET-MAD choosing the steps, 17 runs (168 to 199 atoms): 45 to 750 s each on 16 vCPUs (AMD EPYC, Intel Xeon).", "r²SCAN+rVV10 single point in our DFT code, with a search for lower electronic states, 25 runs (168 to 199 atoms): 78 to 352 s each on 16 vCPUs (AMD EPYC, Intel Xeon, Intel Xeon 6975P-C).", "r²SCAN+rVV10 relaxation of a molecule in our DFT code, with the learned potential PET-MAD choosing the steps (43 atoms): 58 s on 16 vCPUs (AMD EPYC).", "r²SCAN+rVV10 single point of a molecule in our DFT code, with a search for lower electronic states (43 atoms): 44 s on 16 vCPUs (AMD EPYC).", "relaxations with the learned potential PET-MAD and D3(BJ), 2 runs (184 to 196 atoms): 135 to 467 s each on 16 vCPUs (Intel Xeon).", "search for the step's paths with the learned potential PET-MAD and D3(BJ) (199 atoms): 19,026 s on 16 vCPUs (AMD EPYC).", "searches for saddles and their ends with a learned potential, and not DFT, 3 runs (199 atoms): 55 to 864 s each on one shared H100.", "turning groups about their bonds, with no energies: 5 s on 4 vCPUs (Intel Xeon).", "r²SCAN+rVV10 relaxation of a molecule in our DFT code, with the learned potential PET-MAD choosing the steps, 3 runs (3 to 15 atoms): 12 to 68 s each on 8 vCPUs (AMD EPYC, Intel Xeon).", "r²SCAN+rVV10 single point of a molecule in our DFT code, with a search for lower electronic states, 3 runs (3 to 15 atoms): 15 to 90 s each on 8 vCPUs (AMD EPYC, Intel Xeon).", "r²SCAN+rVV10 search for saddles and their ends in our DFT code, with the learned potential PET-MAD choosing the steps, 3 runs (199 atoms): 5,146 to 8,233 s each on 16 vCPUs (Intel Xeon).", "rev-vdW-DF2 single point in our DFT code, with a search for lower electronic states, 3 runs (184 to 199 atoms): 60 to 105 s each on 16 vCPUs (AMD EPYC, Intel Xeon 6975P-C).", "RPBE single point in our DFT code, with a search for lower electronic states, 3 runs (184 to 199 atoms): 65 to 144 s each on 16 vCPUs (AMD EPYC, Intel Xeon).", "HSE06-D3(BJ) single point in our DFT code, with a search for lower electronic states, 3 runs (184 to 199 atoms): 19 to 25 s each on one H100.", "ωB97M-V single point in our DFT code, with a search for lower electronic states, 3 runs (184 to 199 atoms): 43 to 52 s each on one H100.", "rev-vdW-DF2 single point of a molecule in our DFT code, with a search for lower electronic states, 2 runs (3 to 15 atoms): 11 to 57 s each on 8 vCPUs (AMD EPYC, Intel Xeon).", "RPBE single point of a molecule in our DFT code, with a search for lower electronic states, 2 runs (3 to 15 atoms): 6 to 23 s each on 8 vCPUs (AMD EPYC, Intel Xeon).", "HSE06-D3(BJ) single point of a molecule in our DFT code, with a search for lower electronic states, 2 runs (3 to 15 atoms): 12 to 68 s each on 8 vCPUs (AMD EPYC, Intel Xeon).", "ωB97M-V single point of a molecule in our DFT code, with a search for lower electronic states, 2 runs (3 to 15 atoms): 34 to 190 s each on 8 vCPUs (AMD EPYC, Intel Xeon).", "rev-vdW-DF2 single points on 6 structures in our DFT code, with a search for lower electronic states (199 atoms): 879 s on 16 vCPUs (Intel Xeon).", "RPBE single points on 6 structures in our DFT code, with a search for lower electronic states (199 atoms): 334 s on 16 vCPUs (AMD EPYC).", "HSE06-D3(BJ) single points on 6 structures in our DFT code, with a search for lower electronic states (199 atoms): 113 s on one H100.", "ωB97M-V single points on 6 structures in our DFT code, with a search for lower electronic states (199 atoms): 261 s on one H100.", "r²SCAN+rVV10 force constants by finite differences in our DFT code, 8 runs (184 to 199 atoms): 441 to 3,293 s each on 16 vCPUs (AMD EPYC, Intel Xeon, Intel Xeon Platinum 8488C).", "r²SCAN+rVV10 force constants by finite differences in our DFT code, 2 runs (3 to 15 atoms): 35 to 356 s each on 8 vCPUs (AMD EPYC, Intel Xeon)."]}